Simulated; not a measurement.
{"formula": "Rb4CuSi2O7", "space_group": "P-1", "property": "electronic permittivity and Born charges", "method": {"name": "HSE06 perturbation theory, with the ions held, on the structure from r²SCAN, in its magnetic order", "program": "dft", "known_error": "In our tests of HSE06 on 15 magnetic insulators, beside four in which it gave no value or didn't finish, the electronic permittivity was typically 6% from the measured one, and no crystal's mean error was much over 10%, except in two compounds of Eu, whose values were 20 and 51% too high."}, "notes": ["The indices and the reflectance, at normal incidence, hold well below the gap and above the vibrations, and the polarisability is by Clausius and Mossotti's relation. A single permittivity is a mean over directions, and the single index and the reflectance follow from the mean electronic permittivity. The principal indices are listed lowest first, and the birefringence is their spread.", "Tensors have x along a and y in the plane of a and b, and a Born tensor is that of the atom at its site's listed position, with a row for each direction of the field. An element's sites are numbered in the structure's order.", "The structure's stability wasn't tested in HSE06.", "The remaining notes are on the crystal's structure and ground state.", "r²SCAN can choose the wrong magnetic order, or give one to a crystal that really has none."], "caution": "The crystal's structure or ground state is in some doubt; see the notes after the results.", "values": {"electronic_permittivity": 2.48, "refractive_index": 1.57, "principal_refractive_indices": [1.531, 1.554, 1.635], "birefringence": 0.105, "reflectance_below_the_gap": 0.05, "electronic_polarisability_Å3_per_formula_unit": 20.4, "electronic_permittivity_tensor": [[2.42, 0.05, 0.02], [0.05, 2.5, 0.16], [0.02, 0.16, 2.51]], "born_charges_e": [{"site": "Rb1", "mean": 1.23, "tensor": [[1.35, 0.01, 0.01], [-0.01, 1.12, -0.19], [0, -0.15, 1.22]]}, {"site": "Rb2", "mean": 1.23, "tensor": [[1.21, -0.01, -0.13], [0.03, 1.27, 0.1], [-0.14, 0.07, 1.21]]}, {"site": "Cu", "mean": 1.39, "tensor": [[1.17, 0.5, -0.09], [0.48, 1.49, 0.98], [-0.07, 0.98, 1.51]]}, {"site": "Si", "mean": 2.85, "tensor": [[2.44, -0.05, 0.53], [0, 2.99, 0.45], [0.62, 0.37, 3.13]]}, {"site": "O1", "mean": -1.95, "tensor": [[-1.74, 0.25, -1.07], [0.09, -1.16, -0.04], [-1.18, 0.27, -2.94]]}, {"site": "O2", "mean": -1.63, "tensor": [[-1.61, -0.31, 0.09], [-0.22, -1.62, -0.45], [0.09, -0.41, -1.67]]}, {"site": "O3", "mean": -1.74, "tensor": [[-1.45, 0.15, -0.02], [0.11, -2.24, -0.03], [-0.04, -0.06, -1.53]]}, {"site": "O4", "mean": -1.66, "tensor": [[-1.64, -0.16, 0.09], [-0.21, -1.68, -0.35], [0.08, -0.44, -1.65]]}]}, "structure": {"cell": {"a": 6.279, "b": 7.131, "c": 7.156, "alpha": 114.57, "beta": 100.43, "gamma": 107.86}, "sites": [["Rb", "2i", 0.1804, 0.4204, 0.7791], ["Rb", "2i", 0.4357, 0.9567, 0.7235], ["Cu", "1a", 0, 0, 0], ["Si", "2i", 0.2825, 0.4202, 0.275], ["O", "1h", 0.5, 0.5, 0.5], ["O", "2i", 0.0245, 0.2599, 0.267], ["O", "2i", 0.2957, 0.6415, 0.2628], ["O", "2i", 0.3133, 0.2296, 0.0638]], "relaxed_in": "r²SCAN", "starting_structure": "a calculated one from the Materials Project"}, "ground_state": {"method": "r²SCAN", "program": "dft", "energy_above_hull_meV_per_atom": 1, "magnetic_order": "antiferromagnetic"}, "notes_on_the_results": {"notes": ["The remaining notes are on the crystal's structure and ground state.", "Without a U, the gap in r²SCAN of a compound with moments on an open d shell can be several times too narrow."]}, "run_times": {"this_property": ["HSE06 single point (28 atoms, 12 k-points, spin-polarised): 50 s on 16 vCPUs (Intel Xeon).", "HSE06 DFPT permittivity and Born charges with their ground state (28 atoms, 12 k-points, further k-points of its own for the field's response, spin-polarised): 5.7 min on 32 vCPUs (AMD EPYC).", "Together these used 3.3 vCPU-hours."]}}